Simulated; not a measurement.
{"formula": "Sr2RhIr3Sb4", "space_group": "P-4m2", "property": "relaxed structure and formation energy", "method": {"name": "r²SCAN", "program": "our DFT code", "known_error": "On compounds other than oxides and halides in our tests, it missed measured formation enthalpies by 0.06 eV per atom and volumes by 1.6% on average. Its competing phases and elements may have used any of our builds. Put on one zero, their energies agreed within 0.13 meV per atom in nine of ten, but about one magnetic run in fifty ended in another state."}, "notes": ["A learned potential took the relaxation's first steps, and DFT finished it. No distortion of lower symmetry was looked for, except any that an order of spins or orbitals brings, so the crystal may be unstable against one.", "The values with spin–orbit coupling rest on a further run, with no atom moved and the spins started along c. All the others leave it out. In our tests on six compounds, our DFT code and VASP differed by 0.01 eV per atom on average in the coupling's effect on the formation energy.", "The hull is built from a list of measured and predicted phases of these elements, in the same method. Most of those were relaxed by a learned potential and then loosely by DFT, which in a few left the potential's cell as it was.", "In our tests the cohesive energies of 22 transition metals missed by 0.4 eV per atom on average, and a compound carries its elements' errors in proportion.", "The states at the Fermi level are averaged over about 0.1 eV.", "A label such as Ir1 counts that element's sites, in the structure's order.", "The formation energy is relative to fcc Sr (ferromagnetic in r²SCAN, unlike the real metal; the moments lower that metal by about 8 meV per Sr atom), fcc Rh, fcc Ir and rhombohedral Sb.", "Our list of phases has no other structure of this formula, so none was compared.", "The magnetic orders were compared without spin–orbit coupling, which is strong on Rh, and can change which is lowest."], "caution": "Some of these results are doubtful; see the notes after them.", "structure": {"cell": {"a": 4.585, "c": 10.54}, "sites": [["Sr", "2g", 0, 0.5, 0.2495], ["Rh", "1a", 0, 0, 0], ["Ir", "1b", 0.5, 0.5, 0], ["Ir", "2g", 0, 0.5, 0.6221], ["Sb", "1c", 0.5, 0.5, 0.5], ["Sb", "1d", 0, 0, 0.5], ["Sb", "2g", 0, 0.5, 0.871]], "relaxed_in": "r²SCAN", "before_relaxation": {"source": "a calculated one from the Alexandria database", "space_group": "P-4m2", "cell": {"a": 4.609, "c": 10.653}, "sites": [["Sr", "2g", 0, 0.5, 0.2492], ["Rh", "1a", 0, 0, 0], ["Ir", "1b", 0.5, 0.5, 0], ["Ir", "2g", 0, 0.5, 0.6236], ["Sb", "1c", 0.5, 0.5, 0.5], ["Sb", "1d", 0, 0, 0.5], ["Sb", "2g", 0, 0.5, 0.8712]]}}, "values": {"formation_energy_eV_per_atom": -0.649, "energy_above_hull_meV_per_atom": 2, "cohesive_energy_eV_per_atom": 4.71, "band_gap_eV": 0.0, "states_at_fermi_level_per_eV_per_atom": 0.42, "unenhanced_sommerfeld_coefficient_mJ_per_K2_per_mol_of_atoms": 0.99, "density_g_per_cm3": 10.05, "volume_Å3_per_atom": 22.16, "magnetic_order": "ferromagnetic", "kind_of_order_is_decided_in_this_method": false, "net_moment_μB_per_formula_unit": 0.61, "formation_energy_with_spin_orbit_eV_per_atom": -0.634, "band_gap_with_spin_orbit_eV": 0.0, "states_at_fermi_level_with_spin_orbit_per_eV_per_atom": 0.43, "dimensions_of_bonding": 3, "is_polar": false, "nearest_neighbours_Å": {"Ir–Sb": 2.62, "Rh–Sb": 2.67, "Sr–Sb": 3.48}, "neighbours": {"Sr": "8 Sb (4 at 3.48 and 4 at 3.50 Å), 2 Rh at 3.49 Å and 6 Ir (2 at 3.49 and 4 at 3.51 Å) [1 more Sb at 3.99 Å]", "Rh": "4 Sb at 2.67 Å, 4 Ir at 3.24 Å and 4 Sr at 3.49 Å", "Ir1": "4 Sb at 2.67 Å, 4 Rh at 3.24 Å and 4 Sr at 3.49 Å", "Ir2": "5 Sb (1 at 2.62 and 4 at 2.63 Å) and 4 Sr at 3.51 Å", "Sb1 and Sb2": "4 Ir at 2.63 Å, 4 Sb at 3.24 Å and 4 Sr at 3.50 Å", "Sb3": "3 Ir (1 at 2.62 and 2 at 2.67 Å), 2 Rh at 2.67 Å and 4 Sr at 3.48 Å [1 more Sr at 3.99 Å]"}, "lowest_mixture_of_other_formulas": [{"formula": "IrSb2", "space_group": "P2_1/c", "share_of_atoms": 0.27, "formation_energy_eV_per_atom": -0.434, "structure_is_from": "the Materials Project"}, {"formula": "Sr5Sb4", "space_group": "Cmce", "share_of_atoms": 0.27, "formation_energy_eV_per_atom": -1.251, "structure_is_by_analogy": true}, {"formula": "SrRh2Sb2", "space_group": "P4/nmm", "share_of_atoms": 0.25, "formation_energy_eV_per_atom": -0.785, "structure_is_from": "OQMD"}, {"formula": "Ir", "share_of_atoms": 0.21}], "energy_above_that_mixture_meV_per_atom": 2}, "notes_on_the_results": {"notes": ["The magnetic order is undecided, since the lowest states are too close to rank with confidence. DFT often gives a metal weak moments that the real one lacks, so this one's may not be real."]}, "run_times": {"relaxation_and_ground_state": ["The learned potential PET-MAD, first guess at the structure, which DFT may not use (10 atoms): 13 s on 4 vCPUs (AMD EPYC).", "Our DFT code, r²SCAN single point, 6 runs: from 12 s (10 atoms, 144 k-points, light settings) to 69 s (20 atoms, 72 k-points, spin-polarised, light settings) on 4 vCPUs (AMD EPYC), summing to 3.1 min.", "Our DFT code, r²SCAN single point, 7 runs (spin-polarised): from 16 s (10 atoms, 384 k-points) to 52 s (20 atoms, 256 k-points) on 16 vCPUs (AMD EPYC), summing to 3.9 min.", "Our DFT code, r²SCAN relaxation, 4 runs (spin-polarised, 5 steps): from 26 s (10 atoms, 192 k-points) to 94 s (20 atoms, 256 k-points) on 16 vCPUs (AMD EPYC), summing to 3.2 min.", "Our DFT code, r²SCAN single point, 2 runs (20 atoms, 72 k-points, spin-polarised, light settings): 66 to 79 s each on 16 vCPUs (AMD EPYC).", "Our DFT code, r²SCAN single point with band energies (10 atoms, 512 k-points, bands at 121 k-points, spin-polarised): 38 s on 16 vCPUs (AMD EPYC).", "Our DFT code, r²SCAN single point with density of states (10 atoms, 147 k-points, 1,176-point k-mesh for the density of states, spin-polarised): 27 s on 16 vCPUs (AMD EPYC).", "Our DFT code, r²SCAN+SOC single point with density of states (10 atoms, 147 k-points, 1,176-point k-mesh for the density of states): 69 s on 16 vCPUs (AMD EPYC).", "Together these used 3.4 vCPU-hours."]}}